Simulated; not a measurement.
{"property": "migration barrier, by several methods", "host": "Y3Al5O12", "host_structure": "garnet", "defect": "interstitial Ni", "charge": 0, "unpaired_electrons": 0, "definition": "The highest point of the lowest path that was found on which the guest can travel without end in at least one direction, counted from the defect's lowest form (a form is a relaxed local minimum), at a fixed charge and spin. As for diffusion in equilibrium, the path needn't pass through that form, though a guest that starts there has to get out of it first. The guest may take a host atom's site while that atom stays beside it (within 3.3 Å for the lowest form, unless the path has a lower one, and about 4.7 Å on the way, or 0.3 Å more in the larger cell). It leaves out the energy to form the defect, and any trapping at others. That path is r²SCAN's, for travel in all three dimensions. A rough first look in r²SCAN tried the charges +2, +1 and 0. This one was taken as the lowest of those over part of the gap. It needn't be the stable one at a given Fermi level.", "in_every_method": "The structures are r²SCAN's, in fixed supercells on the host's r²SCAN lattice, and the other methods' values are at those. A method shares the doubts of those that it builds on. There is no zero-point, thermal or spin–orbit term, and the two functionals have no added dispersion term. The values are for supercells with no spin polarisation, and a state with opposite moments on two parts of the defect can be lower.", "check_against_measurements": "The only measured barriers of interstitials in oxides were of H, Li and He in TiO₂, SnO₂ and In₂O₃. The methods agreed far better with each other than with those. The search can miss a lower form or path, which no later method would mend, and a measured barrier can include trapping or be along a harder direction.", "methods": [{"method": "r²SCAN", "program": "dft", "how": "Plane-wave PAW DFT, on the host's r²SCAN lattice, with the supercell fixed and all atoms free. Forms were relaxed from many starts and joined by climbing-image elastic bands, in r²SCAN at 420 eV, in 80 sites with one mean-value k-point. The search then went on from its low forms and hops in 320 sites with the Γ point. In all it took 105 relaxations and 59 bands in r²SCAN. r²SCAN's barrier is from single points on the deciding structures, at 520 eV with one mean-value k-point. Those runs were made earlier, and aren't among the times below.", "known_error": "It missed 5 measured barriers in oxides by 0.42 eV on average (at worst 1.16 too low).", "barrier_eV": 0.64}, {"method": "HSE06", "program": "dft", "how": "r²SCAN's value, plus the change from r²SCAN to HSE06 in self-consistent single points, in 80 sites at 520 eV with one mean-value k-point.", "known_error": "It missed 5 measured barriers in oxides by 0.44 eV on average (at worst 1.17 too low).", "barrier_eV": 0.7}, {"method": "RPA+ on r²SCAN's orbitals", "program": "dft", "how": "r²SCAN's value, plus the change from r²SCAN to exact exchange with random-phase correlation and a local short-range correction, evaluated once on r²SCAN's orbitals. That is for the whole cell of 80 sites at 500 eV, without the cores' correlation, at the one k-point (½, ½, 0).", "known_error": "It missed 5 measured barriers in oxides by 0.47 eV on average (at worst 1.16 too low). Another k-point moved its change by up to 0.24 eV in a test with a small gap, and by 0.03 or less in four others.", "barrier_eV": 0.7, "each_run_with_its_scf": ["9.2 minutes on 32 vCPUs, with 16 GiB", "10.6 minutes on 32 vCPUs, with 16 GiB"]}, {"method": "RPA+ on HSE06's orbitals", "program": "dft", "how": "HSE06's value, plus the change from HSE06 to exact exchange with random-phase correlation and a local short-range correction, evaluated once on HSE06's orbitals. That is for the whole cell of 80 sites at 500 eV, without the cores' correlation, at the one k-point (½, ½, 0).", "known_error": "It missed 5 measured barriers in oxides by 0.47 eV on average (at worst 1.16 too low). Other k-points moved its change by up to 0.05 eV in five hops in Si and Ge.", "barrier_eV": 0.71, "each_run_with_its_scf": ["12.1 minutes on 32 vCPUs, with 25 GiB", "11.0 minutes on 32 vCPUs, with 25 GiB"]}, {"method": "CCSD(T) embedded in RPA+", "program": "dft", "how": "The value in RPA+ on HSE06's orbitals, plus the change when coupled cluster with singles, doubles and perturbative triples replaces it for 58 electrons on and around 1 Ni, 4 O, 4 Al and 1 Y, in the same cell and at the same k-point. It keeps about 8 to 11 virtual natural orbitals for each occupied one, with an MP2 correction for more. The rest of the crystal stays in RPA+.", "known_error": "It missed 5 measured barriers in oxides by 0.46 eV on average (at worst 1.13 too low). A larger region or more virtual orbitals moved it by up to 0.03 eV in five simple closed-shell hops.", "barrier_eV": 0.63, "each_run_with_its_scf_and_rpa": ["32.2 minutes on 32 vCPUs, with 36 GiB", "36.7 minutes on 32 vCPUs, with 35 GiB"]}], "warnings_in_those_runs": {"correlation_precision": "With these settings, the correlated method runs partly below double precision."}, "structures": {"about": "r²SCAN's places in the smaller cell, in Å, of the atoms near the change, at the minimum and then at the saddle, where like atoms are paired by nearness. The saddle needn't lie beside the minimum, so the arrows needn't show a single hop, and an atom's periodic image may be nearer to the guest than the place that is shown. A star marks CCSD(T)'s region.", "unit_cell_ang": [[12.009, 0.0, 0.0], [0.0, 12.009, 0.0], [0.0, 0.0, 12.009]], "supercell_ang": [[-6.005, 6.005, 6.005], [6.005, -6.005, 6.005], [6.005, 6.005, -6.005]], "atoms": ["Ni* 0.00 0.00 0.00 → -0.04 -0.44 1.45", "O* -1.34 -1.14 -0.31 → -1.12 -1.14 -0.32", "O* 1.14 1.34 0.31 → 1.01 1.10 0.35", "O* -1.24 0.41 2.21 → -1.20 0.79 2.32", "O* 0.23 -2.09 1.83 → 0.43 -2.26 1.80", "Al* -1.62 -1.47 1.54 → -1.85 -1.66 1.43", "Al* -0.10 1.67 1.60 → -0.05 1.90 1.57", "Al* -1.67 0.10 -1.61 → -1.60 0.07 -1.50", "Al* 1.41 -1.41 2.97 → 1.48 -1.39 2.99", "Y* 1.71 -1.71 0.00 → 1.63 -1.65 -0.03", "O -0.41 1.24 -2.22 → -0.37 1.19 -2.08", "Al 1.48 1.62 -1.54 → 1.41 1.56 -1.47", "O 2.09 -0.23 -1.84 → 2.02 -0.24 -1.82", "O 2.66 -0.81 1.86 → 2.75 -0.82 1.87", "O 0.83 -0.21 4.12 → 0.88 -0.20 4.18", "O -2.17 -1.81 3.30 → -2.21 -1.84 3.25", "O -2.82 1.24 -0.93 → -2.80 1.21 -0.88", "O -1.24 2.82 0.92 → -1.23 2.92 0.81", "O 1.08 2.21 2.78 → 1.15 2.32 2.76"]}, "run_times": ["r²SCAN single point, in the DFT code, 2 runs (81 atoms): 8 to 10 s each on 16 vCPUs (AMD EPYC).", "HSE06 single point, in the DFT code, 2 runs (81 atoms): 34 to 42 s each on 16 vCPUs (AMD EPYC).", "RPA+ single point on r²SCAN's orbitals, in the DFT code, 2 runs (81 atoms): 555 to 638 s each on 32 vCPUs (AMD EPYC).", "RPA+ single point on HSE06's orbitals, in the DFT code, 2 runs (81 atoms): 661 to 729 s each on 32 vCPUs (AMD EPYC).", "CCSD(T) within RPA+ single point on HSE06's orbitals, in the DFT code, 2 runs (81 atoms): 1,932 to 2,203 s each on 32 vCPUs (AMD EPYC)."]}